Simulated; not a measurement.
{"material": "amorphous Zn₄₉In₃₅Ga₁₆ oxide", "nominal_atomic_percent": {"Ga": 7.1, "In": 15.52, "O": 55.65, "Zn": 21.73}, "how_its_cells_were_made": "The learned potential PET-MAD-S 1.6 cooled 6 melts of about 97 atoms (starting temperature 2800 to 3300 K) at 61 to 73 K/ps, with its pressure corrected to DFT's, to 45% of their starting temperature, and then to 300 K in a few ps. VASP, in r²SCAN+rVV10 without spin, then relaxed each glass's atoms and volume at 0 K. Springs kept the hot anions from pairing. So fast a quench leaves more disorder than a real glass has, and the composition may really crystallise or unmix.", "cell": "Number 3 of 6. One cell's values scatter about the glass's.", "atoms_in_the_cell": {"Ga": 7, "In": 15, "O": 55, "Zn": 22}, "structure": {"method": "A learned potential's quench, last relaxed in r²SCAN+rVV10 by our DFT code.", "cubic_cell_side_angstrom": 10.717, "positions_angstrom": {"Ga": [[7.99, 10.07, 2.81], [0.16, 0.57, 0.87], [0.95, 6.01, 2.2], [2.05, 8.99, 6.31], [4.51, 0.48, 5.97], [6.27, 1.27, 0.99], [5.15, 9.62, 1.7]], "In": [[4.57, 6.96, 10.67], [3.25, 5.52, 8.08], [5.51, 2.32, 8.27], [7.56, 10.32, 6.71], [8.27, 10.59, 10.04], [8.64, 2.85, 9.2], [2.01, 9.11, 9.76], [3.19, 1.28, 0.45], [9.87, 2.34, 5.8], [2.36, 2.56, 6.07], [7.74, 7.34, 9.05], [10.18, 5.28, 7.8], [1.66, 5.93, 5.13], [8.81, 7.27, 5.54], [4.95, 7.69, 6.53]], "O": [[6.43, 9.04, 2.82], [1.97, 7.23, 3.4], [5.17, 5.79, 7.27], [1.36, 9.8, 7.85], [10.46, 8.29, 6.22], [1.64, 4.73, 3.43], [1.32, 1.69, 10.25], [9.16, 10.13, 1.31], [3.63, 10.28, 10.07], [9.21, 0.4, 5.81], [5.68, 7.94, 9.16], [2.91, 2.79, 1.89], [1.51, 9.71, 4.7], [10.39, 2.17, 1.67], [1.39, 4.81, 8.61], [0.87, 2.15, 4.49], [7.61, 6.02, 4.23], [8.24, 7.18, 0.31], [7.85, 1.8, 0.16], [4.29, 4.93, 10.0], [6.05, 3.29, 6.4], [1.58, 5.03, 0.69], [3.93, 9.5, 6.42], [6.91, 8.39, 6.0], [6.22, 0.61, 5.43], [4.87, 6.7, 4.61], [10.36, 7.08, 8.99], [3.47, 1.31, 4.66], [0.17, 9.87, 10.29], [0.83, 7.63, 1.07], [5.47, 3.62, 3.81], [4.65, 0.67, 1.98], [3.81, 1.58, 7.35], [6.47, 0.43, 8.36], [3.86, 8.35, 1.53], [1.66, 10.71, 1.91], [7.27, 1.09, 2.67], [0.73, 2.32, 7.23], [9.47, 1.03, 8.8], [8.61, 3.05, 4.19], [6.34, 10.17, 0.31], [4.82, 5.75, 1.75], [9.77, 4.41, 9.96], [3.0, 4.52, 6.08], [9.89, 5.57, 2.35], [5.07, 2.23, 10.52], [6.8, 3.84, 9.0], [8.92, 8.93, 3.91], [2.57, 7.21, 6.55], [8.95, 3.62, 7.22], [8.21, 6.24, 7.39], [8.42, 9.21, 8.45], [2.83, 7.25, 9.5], [7.36, 4.19, 1.41], [10.35, 5.55, 5.59]], "Zn": [[3.86, 6.91, 3.02], [1.84, 0.63, 3.76], [5.32, 9.88, 9.28], [6.53, 7.66, 4.07], [7.09, 4.69, 7.18], [8.85, 5.36, 0.75], [4.29, 2.28, 3.18], [0.66, 0.9, 8.48], [9.24, 4.86, 4.0], [10.32, 8.79, 8.07], [1.02, 3.08, 2.73], [1.08, 6.36, 10.05], [6.81, 2.38, 4.73], [10.31, 9.8, 4.94], [9.79, 8.3, 0.68], [8.55, 2.55, 2.14], [3.41, 4.46, 1.07], [1.8, 8.84, 2.35], [6.42, 5.04, 2.88], [5.97, 4.08, 0.01], [4.91, 4.7, 5.44], [0.85, 3.58, 10.21]]}}, "density": {"method": "The volume that VASP's r²SCAN+rVV10 gave after the learned potential's quench.", "known_error": "It was 4% from the measured density (root mean square) in 45 oxide glasses and dense films.", "g_per_cm3": 6.11}, "thermal_conductivity": {"method": "Calculated by the harmonic theory of Allen and Feldman, in r²SCAN+rVV10 without spin, by our plane-wave PAW DFT code. That relaxed the cell's atoms again at its volume, to 0.003 eV/Å, and found its force constants by perturbation theory, at 500 eV and Γ. They were interpolated to 4×4×4 wavevectors, with the long-ranged forces of the Born charges. A mode's diffusivity sums its couplings to the others by the heat flux, and we gave that sum's delta function a Gaussian's standard deviation of 0.99 meV, which is four spacings of the lower half of the modes. The modes have Bose–Einstein statistics, and the structure is frozen at every temperature. Anharmonicity, the long free paths of sound waves, any electrons' heat and a film's interfaces are left out.", "known_error": "It usually reads low, and it failed its check on films. For about 55 bulk oxide glasses at room temperature, it gave a median 0.8 of the measured value, and 0.65 to 1.1 for eight in ten. About a quarter of those were measured as diffusivities, which we multiplied by our own heat capacities. For 19 oxide and nitride films the median was 0.8 too, but that range was 0.5 to 1.6, and it predicted the changes between one laboratory's films no better than assuming none. In–Zn and In–Ga–Zn oxides read 0.45 to 0.75, and no oxide of Hf or Zr could be checked. Other temperatures are nearly unchecked, and the cold values can be much lower still, as Si₃N₄'s was at 100 K.", "cautions": ["Some of these results are doubtful; see the notes after them."], "at_300_k_w_per_m_k": 0.801, "along_x_y_and_z_at_300_k_w_per_m_k": [0.815, 0.833, 0.753], "by_temperature_w_per_m_k": {"100 K": 0.471, "150 K": 0.606, "200 K": 0.697, "250 K": 0.758, "300 K": 0.801, "400 K": 0.851, "500 K": 0.878, "600 K": 0.894}, "notes_on_the_results": {"cautions": ["In this cell, some interpolated modes away from Γ are imaginary, and are left out."]}}, "dielectric_response": {"method": "Perturbation theory in r²SCAN+rVV10 by our DFT code, on a shifted 2×2×2 mesh, with the ions' part from the harmonic modes at Γ. One soft mode can dominate that part in a cell.", "known_error": "These weren't themselves checked against measurements. In 356 oxide cells both constants were a median 2% above those of a method in VASP, whose static constant erred by about 25% against measured oxides. That one was 1.6 to 1.8 times too high for five of nine films with much La or Zr, and only 0.4 to 0.6 of the four highest measured constants, those of Nb₂O₅, SrTa₂O₆, LaLuO₃ and a bismuth borate.", "electronic_dielectric_constant": 4.38, "static_dielectric_constant": 17.0, "mean_born_charges_e": {"Ga": 2.91, "In": 3.17, "O": -2.09, "Zn": 2.14}}, "run_times": ["r²SCAN+rVV10 relaxation, perturbation theory with a field and Allen–Feldman sums in our DFT code (99 atoms): 729 s on 16 vCPUs (AMD EPYC)."]}